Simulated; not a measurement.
{"formula": "Li6Fe2O7", "space_group": "P-1", "property": "effective masses", "method": {"name": "r²SCAN+U without spin–orbit coupling or phonons, as the bare bands' conductivity masses, averaged over each edge's carriers at 300 K", "program": "The DFT code and BoltzTraP2 26.3.1"}, "notes": ["A carrier's mass is the harmonic mean over directions.", "The distance to the next band is the least at one k-point, among the states within 0.1 eV of the edge.", "The moments are held in their order, which a real crystal may have lost at 300 K. Another order, even of nearly the same energy, can halve or double a heavy mass.", "These masses can depend strongly on the U, and with the same U two codes differed by a quarter in one of our tests. Real carriers in such a crystal may hop as small polarons, which are left out.", "The remaining notes are on the crystal's structure and ground state.", "In our tests on oxides, the gap in r²SCAN with a U missed measured ones by 0.5 eV on average, and was about as often too wide as too narrow.", "r²SCAN+U can choose the wrong magnetic order, or give one to a crystal that really has none."], "caution": "Some of these results are doubtful; see the notes after them.", "values": {"electron_mass_mₑ": 3.2, "electron_masses_by_direction_mₑ": {"at 10° from the normal to the ab plane": 1.4, "at 18° from a": 6.5, "at 18° from the normal to the ac plane": 20}, "electron_density_of_states_mass_mₑ": 5.3, "effective_density_of_conduction_states_at_300_K_per_cm3": 3e+20, "distance_to_the_next_conduction_band_of_its_spin_eV": 0.2, "hole_mass_mₑ": 2.6, "hole_masses_by_direction_mₑ": {"at 14° from the normal to the ac plane": 1.1, "at 16° from a": 5.7, "at 8° from the normal to the ab plane": 13}, "hole_density_of_states_mass_mₑ": 5.4, "effective_density_of_valence_states_at_300_K_per_cm3": 3.2e+20, "distance_to_the_next_valence_band_of_its_spin_eV": 0.0}, "structure": {"cell": {"a": 4.966, "b": 5.169, "c": 5.598, "alpha": 89.23, "beta": 71.77, "gamma": 83.86}, "sites": [["Li", "2i", 0.2734, 0.568, 0.4349], ["Li", "2i", 0.2726, 0.1275, 0.1618], ["Li", "2i", 0.3105, 0.1272, 0.6963], ["Fe", "2i", 0.2346, 0.659, 0.9411], ["O", "1a", 0, 0, 0], ["O", "2i", 0.011, 0.503, 0.7737], ["O", "2i", 0.4771, 0.7564, 0.6451], ["O", "2i", 0.453, 0.7424, 0.1264]], "relaxed_in": "r²SCAN+U (U = 2.5 eV on Fe)", "starting_structure": "a calculated one from the Open Quantum Materials Database"}, "ground_state": {"method": "r²SCAN+U", "program": "dft", "energy_above_hull_meV_per_atom": 0, "magnetic_order": "antiferromagnetic"}, "notes_on_the_results": {"notes": ["The gap of these bands, 1.43 eV, is well under HSE06's, 2.59, but HSE06 can overstate the gaps of such compounds, so either may be the nearer.", "The magnetic cell is twice as large as the crystal's primitive cell. That folds the bands, so the next band can be the same one, brought from another wavevector."], "on_the_method": {"known_error": "We have no test on magnets or on bands as narrow as its electrons', whose masses depend strongly on the functional and the U, and whose real carriers often hop as small polarons."}}, "run_times": {"this_property": ["r²SCAN+U single point with band energies, 6 runs (30 atoms, 168 k-points, spin-polarised): from 25 s (bands at 106 k-points) to 97 s (bands at 320 k-points) on 16 vCPUs, summing to 6.2 min.", "BoltzTraP2, band interpolation and Boltzmann transport (30 atoms, 12 bands, 636 irreducible k-points): 10 s on 4 vCPUs (Intel Xeon).", "Together these used 99 vCPU-minutes."]}}